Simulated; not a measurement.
{"formula": "ErPdIn", "space_group": "P-62m", "property": "plasma frequency and Fermi velocity", "method": {"name": "r²SCAN", "program": "Our DFT code and BoltzTraP2 26.3.1", "known_error": "In our tests on 28 metals, its plasma frequencies missed the measured ones by 13% in the median and were mostly too high, most of all in the magnets Fe and FeSn, at 1.7 and 2.6 times the measured."}, "notes": ["BoltzTraP2 interpolated the bands from 247 irreducible k-points. The sums over the Fermi surface are at 300 K, without spin–orbit coupling. The plasma frequency is Drude's, unscreened. All electrons are taken to have one mean free path λ, which isn't calculated. Correlations that make electrons heavier are left out.", "The remaining notes are on the crystal's structure and ground state.", "Er is calculated as trivalent, with its 4f electrons held in the core, so their moment and levels are left out. Its PAW file is pslibrary's, regenerated with an added f projector that was set by agreement with VASP."], "caution": "The crystal's structure or ground state is in some doubt; see the notes after the results.", "values": {"plasma_frequency_eV": 3.78, "rms_fermi_velocity_1e5_m_per_s": 3.87, "resistivity_times_mean_free_path_1e-16_ohm_m2": 16.2, "lowest_plasma_frequency_eV": 2.92, "highest_plasma_frequency_eV": 5.09, "resistivity_times_mean_free_path_along_best_axis_1e-16_ohm_m2": 9.47, "resistivity_times_mean_free_path_along_worst_axis_1e-16_ohm_m2": 25.1}, "structure": {"cell": {"a": 7.653, "c": 3.757}, "sites": [["Er", "3f", 0.4069, 0, 0], ["Pd", "1a", 0, 0, 0], ["Pd", "2d", "1/3", "2/3", 0.5], ["In", "3g", 0.7387, 0, 0.5]], "relaxed_in": "r²SCAN", "starting_structure": "a calculated one from the Materials Project"}, "ground_state": {"method": "r²SCAN", "program": "our DFT code", "energy_above_hull_meV_per_atom": 0, "magnetic_order_without_4f_moments": "none"}, "notes_on_the_results": {"notes": ["The plasma frequency is 2.92 eV in the ab plane and 5.09 along c, with a root mean square of 3.78. On their own k-mesh, these sums have 0.78 states per eV and atom at the Fermi level.", "The resistivity times λ is 25.1 × 10⁻¹⁶ Ω m² in the ab plane and 9.47 along c, with a harmonic mean of 16.2.", "The remaining notes are on the crystal's structure and ground state.", "Learned potentials relaxed some other structures of this formula and put them higher, and DFT didn't calculate them, so one may still be lower."]}, "run_times": {"this_property": ["Our DFT code, r²SCAN single point with band energies (9 atoms, 275 k-points, bands at 49 k-points): 21 s on 4 vCPUs (AMD EPYC).", "Our DFT code, r²SCAN single point with band energies, 4 runs (9 atoms, 275 k-points): from 15 s (bands at 120 k-points) to 24 s (bands at 320 k-points) on 16 vCPUs (AMD EPYC), summing to 72 s.", "BoltzTraP2, band interpolation and Boltzmann transport, 3 runs (9 atoms, 6 bands): from 8 s (49 irreducible k-points) to 10 s (247 irreducible k-points) on 4 vCPUs (AMD EPYC), summing to 26 s.", "Together these used 22 vCPU-minutes."]}}